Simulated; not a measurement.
{"formula": "Sr2YHfO6", "space_group": "P2_1/c", "property": "band gap", "method": {"name": "HSE06, without phonons or spin–orbit coupling", "program": "dft", "known_error": "In our tests HSE06 and r²SCAN disagreed on which magnets are half-metals, as on Co₂MnSi and Co₂FeSi, and we have no test of one spin's gap against measurement."}, "notes": ["HSE06 exaggerates a metal's splitting of the spins, and can make a half-metal of one that really has no such gap, or no moments.", "The calculation keeps the crystal's symmetry, so it could miss a gap that needs orbitals or charges to order, or atoms to pair.", "The remaining notes are on the crystal's structure and ground state.", "r²SCAN can give a metal moments that are too large, or that the real one lacks, and can choose the wrong order."], "caution": "The crystal's structure or ground state is in some doubt; see the notes after the results.", "values": {"band_gap_eV": 0.0, "gap_of_one_spin_eV": 6.65, "sizes_of_the_largest_moments_within_atomic_spheres_μB": {"O": 0.24}}, "structure": {"cell": {"a": 5.863, "b": 5.995, "c": 10.202, "beta": 125.06}, "sites": [["Sr", "4e", 0.2617, 0.0432, 0.7484], ["Y", "2a", 0, 0, 0], ["Hf", "2d", 0.5, 0, 0.5], ["O", "4e", 0.1678, 0.0326, 0.2603], ["O", "4e", 0.2645, 0.7009, 0.0467], ["O", "4e", 0.3539, 0.2207, 0.052]], "relaxed_in": "r²SCAN", "starting_structure": "a calculated one from the Alexandria database"}, "ground_state": {"method": "r²SCAN", "program": "dft", "energy_above_hull_meV_per_atom": 107, "band_gap_eV": 0.0, "band_gap_with_spin_orbit_eV": 0.0, "magnetic_order": "ferromagnetic"}, "notes_on_the_results": {"notes": ["The bands touch, cross or nearly do, so any gap is under 0.05 eV.", "The band edges aren't followed once the gap has closed, so how far the bands overlap or have crossed is unknown.", "It is a half-metal in HSE06: the majority spin has a gap of 6.65 eV, with the Fermi level about 0.3 eV above the gap's lower edge.", "In r²SCAN it is a half-metal too.", "The remaining notes are on the crystal's structure and ground state.", "The crystal's carriers and moments are those of holes in its anions' p bands. A functional without exact exchange spreads such holes too far, and so can a hybrid on the same symmetric structure. A real crystal would probably trap them, on single anions or in bonds between two, and not be a magnetic metal."]}, "run_times": {"this_property": ["HSE06 single point with band energies (20 atoms, 60 k-points, bands at 14 k-points, spin-polarised): 2.1 min on 16 vCPUs (AMD EPYC)."]}}